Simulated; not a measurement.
{"formula": "La5NiPb3", "space_group": "P6_3/mcm", "property": "electric field gradients and quadrupole couplings", "method": {"name": "r²SCAN", "program": "dft", "known_error": "In our tests on 74 crystals, none a known magnet or with a U, 83 quadrupole couplings lay typically 10% from the measured ones, but small ones can be far off, and in four salts with nearly degenerate d orbitals Fe's Mössbauer splittings were mostly 1.6 to 3 times too large."}, "notes": ["The gradients are for atoms at rest. Vzz is the tensor's principal value of largest size. A coupling is the size of eQVzz/h, for the isotope's tabulated quadrupole moment Q (Stone, IAEA, INDC(NDS)-0833, 2021). A site's number counts its element's sites in the structure's order.", "Spin–orbit coupling is left out, which can move the gradients at and beside Pb. In our tests it moved some heavy elements' by next to nothing, and Bi's in Bi₂Se₃ by over half.", "We haven't compared a gradient at Pb with measurement, so the known error doesn't cover it.", "The gradients are those of the magnetic state, whose order, uneven filling of the orbitals or slight distortion can give a site a gradient or an asymmetry that the structure's symmetry forbids. Where it makes a site's atoms differ, the largest is given. An NQR line leaves out the hyperfine field of that order, which would split it."], "caution": "Some of these results are doubtful; see the notes after them.", "values": {"sites": {"La1": {"Vzz_1e21_V_per_m2": 2.4, "asymmetry": 0.0, "Vzz_axis": "along c (towards a neighbouring La)", "isotope": "139La", "quadrupole_coupling_size_MHz": 11.9, "highest_NQR_line_MHz": 2.56}, "La2": {"Vzz_1e21_V_per_m2": 4.07, "asymmetry": 0.73, "Vzz_axis": "along c", "isotope": "139La", "quadrupole_coupling_size_MHz": 20.3, "highest_NQR_line_MHz": 4.1}, "Ni": {"Vzz_1e21_V_per_m2": null}, "Pb": {"Vzz_1e21_V_per_m2": 29.2, "asymmetry": 0.34}}}, "structure": {"cell": {"a": 9.609, "c": 7.253}, "sites": [["La", "4d", "1/3", "2/3", 0], ["La", "6g", 0.2369, 0, 0.25], ["Ni", "2b", 0, 0, 0], ["Pb", "6g", 0.5981, 0, 0.25]], "relaxed_in": "r²SCAN", "starting_structure": "a calculated one from the Materials Project"}, "ground_state": {"method": "r²SCAN", "program": "dft", "energy_above_hull_meV_per_atom": 42, "magnetic_order": "ferromagnetic", "kind_of_order_is_decided_in_this_method": false}, "notes_on_the_results": {"notes": ["In 10²¹ V/m², Vzz comes out as +0.1 (asymmetry 0.00) at Ni. That isn't given as a value, since it changes much with the k-points.", "At Pb, a coarser mesh of k-points may change the gradient by up to a quarter, or by 0.04 × 10²¹ V/m² where it is small.", "The remaining notes are on the crystal's structure and ground state.", "The magnetic order is undecided, since the lowest states are too close to rank with confidence. DFT often gives a metal weak moments that the real one lacks, so this one's may not be real."]}, "run_times": {"this_property": ["r²SCAN single point with electric field gradients, 2 runs (18 atoms, spin-polarised): 52 s (175 k-points) and 85 s (441 k-points) on 16 vCPUs (AMD EPYC)."]}}